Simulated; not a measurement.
{"formula": "AsPS3", "space_group": "Ima2", "property": "band gap", "method": {"name": "HSE06, without phonons or spin–orbit coupling, but for the values that name the coupling", "program": "dft", "known_error": "In our tests on 150 semiconductors to which it gave 1 to 4 eV, HSE06 missed the measured gap by 0.3 eV on average, and was up to about 1 eV too narrow in ionic ones."}, "notes": ["HSE06's band edges were sought on its k-mesh, at points where the ground state's bands lie at or near their edges, and where its own levels pointed to a narrower gap. So a place that symmetry doesn't fix is usually taken from those bands, and is only rough.", "Coordinates of k are in the reciprocal axes of the conventional cell."], "structure": {"cell": {"a": 6.319, "b": 7.033, "c": 12.229}, "sites": [["As", "4b", 0.25, 0.1797, 0], ["P", "4b", 0.25, 0.6672, 0.4755], ["S", "4b", 0.25, 0.7817, 0.6202], ["S", "8c", -0.0005, 0.7413, 0.3709]], "relaxed_in": "r²SCAN+rVV10", "starting_structure": "a calculated one from the Alexandria database"}, "values": {"band_gap_eV": 2.55, "gap_type": "indirect", "valence_top_at": "zone-boundary point k = (0, 0, 1)", "conduction_bottom_at": "near k = (0.36, 0, 0)", "least_direct_gap_eV": 2.66, "least_direct_gap_at": "near k = (0.36, 0.13, 0)", "band_gap_with_spin_orbit_eV": 2.54}, "ground_state": {"method": "r²SCAN+rVV10", "program": "dft", "energy_above_hull_meV_per_atom": 103, "band_gap_eV": 1.85, "magnetic_order": "none"}, "notes_on_the_results": {"notes": ["The gap with spin–orbit coupling is HSE06's, less the 0.01 eV that the coupling takes from the gap in r²SCAN on this structure."]}, "run_times": {"this_property": ["HSE06 single point with band energies (10 atoms, 32 k-points, bands at 8 k-points): 20 s on 16 vCPUs (AMD EPYC).", "r²SCAN single point, 2 runs (10 atoms): 7 s (32 k-points) and 14 s (147 k-points) on 4 vCPUs (AMD EPYC).", "r²SCAN single point with band energies, 2 runs (10 atoms, 32 k-points): 15 s (bands at 25 k-points) and 21 s (bands at 67 k-points) on 4 vCPUs (AMD EPYC).", "r²SCAN+SOC single point with band energies (10 atoms, 32 k-points, with a search for the band edges over many further k-points): 34 s on 16 vCPUs (AMD EPYC).", "Together these used 18 vCPU-minutes.", "Of these, the runs added for a study of the band edges with spin–orbit coupling (methods run: r²SCAN, r²SCAN+SOC) used 13 vCPU-minutes.", "A calculation may also rest on runs that weren't added for it."]}}